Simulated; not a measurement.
{"formula": "C14H14BrNO5", "space_group": "P2_1", "property": "effective masses", "method": {"name": "r²SCAN+rVV10 without spin–orbit coupling or phonons, as the bare bands' conductivity masses, averaged over each edge's carriers at 300 K", "program": "The DFT code and BoltzTraP2 26.3.1"}, "notes": ["A carrier's mass is the harmonic mean over directions.", "The distance to the next band is the least at one k-point, among the states within 0.1 eV of the edge.", "A density-of-states mass gives the effective density of states at 300 K, and can lie under the conductivity mass where a band isn't parabolic.", "Values are capped at 50 mₑ. A heavier mass is only rough, and the interpolation's noise can make it far too light.", "Coordinates of k are in the reciprocal axes of the conventional cell."], "caution": "Some of these results are doubtful; see the notes after them.", "structure": {"cell": {"a": 9.898, "b": 6.979, "c": 11.004, "beta": 116.38}, "sites": [["C", "2a", 0.0278, 0.0076, 0.2161], ["C", "2a", 0.0193, 0.5814, 0.5938], ["C", "2a", 0.0477, 0.5, 0.0549], ["C", "2a", 0.1031, 0.9866, 0.0381], ["C", "2a", 0.1238, 0.5135, 0.8762], ["C", "2a", 0.1411, 0.9925, 0.1754], ["C", "2a", 0.1611, 0.513, 0.0141], ["C", "2a", 0.1722, 0.6537, 0.6938], ["C", "2a", 0.2383, 0.5276, 0.8217], ["C", "2a", 0.2776, 0.3315, 0.7823], ["C", "2a", 0.2804, 0.6722, 0.6302], ["C", "2a", 0.326, 0.4769, 0.5997], ["C", "2a", 0.3957, 0.3448, 0.7239], ["C", "2a", 0.4278, 0.1506, 0.6805], ["H", "2a", 0.1506, 0.7959, 0.7241], ["H", "2a", 0.1904, 0.9706, 0.0053], ["H", "2a", 0.1776, 0.2586, 0.7071], ["H", "2a", 0.2286, 0.7579, 0.5379], ["H", "2a", 0.2581, 0.9839, 0.2498], ["H", "2a", 0.2276, 0.4038, 0.5221], ["H", "2a", 0.278, 0.5251, 0.0879], ["H", "2a", 0.3403, 0.596, 0.8974], ["H", "2a", 0.3243, 0.0851, 0.6056], ["H", "2a", 0.3797, 0.7506, 0.7015], ["H", "2a", 0.4086, 0.4915, 0.5594], ["H", "2a", 0.4733, 0.0349, 0.1388], ["H", "2a", 0.48, 0.054, 0.7668], ["H", "2a", 0.5063, 0.1707, 0.6364], ["O", "2a", 0.0289, 0.0838, 0.5281], ["O", "2a", 0.0733, 0.0118, 0.3549], ["O", "2a", 0.3116, 0.0267, 0.8759], ["O", "2a", 0.4143, 0.2624, 0.0141], ["O", "2a", 0.4641, 0.913, 0.177], ["N", "2a", 0.3374, 0.1973, 0.8999], ["Br", "2a", 0.0993, 0.5059, 0.2432]], "relaxed_in": "r²SCAN+rVV10", "starting_structure": "a measured one from the Crystallography Open Database"}, "values": {"electron_mass_mₑ": 19, "electron_masses_by_direction_mₑ": {"along b": 6.5, "at 2° from c": "over 50", "at 2° from the normal to the bc plane": "over 50"}, "electron_density_of_states_mass_mₑ": 12, "effective_density_of_conduction_states_at_300_K_per_cm3": 1e+21, "conduction_bottom_at": "Γ", "distance_to_the_next_conduction_band_eV": 0.01, "hole_mass_mₑ": 3.3, "hole_masses_by_direction_mₑ": {"along b": 1.1, "along c": "over 50", "normal to the bc plane": "over 50"}, "hole_density_of_states_mass_mₑ": 6.0, "effective_density_of_valence_states_at_300_K_per_cm3": 3.7e+20, "valence_top_at": "zone-boundary point k = (0.5, 0, 0)", "distance_to_the_next_valence_band_eV": 0.7}, "ground_state": {"method": "r²SCAN+rVV10", "program": "dft", "energy_above_hull_meV_per_atom": 320, "magnetic_order": "none"}, "notes_on_the_results": {"notes": ["The conduction band comes within 0.02 eV of its bottom at the zone-boundary point k = (0.5, 0, 0) too.", "Electrons, whose edge lies at Γ: 6.45 mₑ along b, 320 at 2° from c and 4300 at 2° from the normal to the bc plane, with a harmonic mean of 18.9. Their band comes within 0.02 eV of that edge at the zone-boundary point k = (0.5, 0, 0), where the gap counts as direct. Their density-of-states mass, with all bands and valleys, is 11.7 mₑ. At the edge's own wavevector, the next band lies 0.19 eV higher. Among the states within 0.1 eV of the edge, that vertical distance falls to about 0.01 eV.", "Holes, whose edge lies at the zone-boundary point k = (0.5, 0, 0): 1.12 mₑ along b, 62 along c and 3100 normal to the bc plane, with a harmonic mean of 3.29. Their density-of-states mass, with all bands and valleys, is 5.99 mₑ. At the edge's own wavevector, the next band lies 0.85 eV lower. Among the states within 0.1 eV of the edge, that vertical distance falls to about 0.70 eV.", "HSE06 puts the valence top at Γ, so the holes' masses may differ from these.", "The remaining notes are on the crystal's structure and ground state.", "In our tests on crystals of molecules, so narrow a gap in r²SCAN+rVV10 was typically 25 to 40% narrower than HSE06's, which may itself be too narrow."], "on_the_method": {"known_error": "We have no test on crystals of molecules or on bands as narrow as its electrons' and holes', whose masses depend strongly on the functional, and whose real carriers often hop as small polarons."}}, "run_times": {"this_property": ["r²SCAN+rVV10 single point with band energies, 6 runs (70 atoms, 18 k-points): from 21 s (bands at 2 k-points) to 5.2 min (bands at 320 k-points) on 16 vCPUs, summing to 11 min.", "BoltzTraP2, band interpolation and Boltzmann transport (70 atoms, 3 bands, 297 irreducible k-points): 2 s on 4 vCPUs (AMD EPYC).", "Together these used 2.9 vCPU-hours."]}}